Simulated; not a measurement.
{"formula": "Sr6AgAu2N", "space_group": "P2_1/c", "property": "relaxed structure and formation energy", "method": {"name": "r²SCAN", "program": "dft", "known_error": "On alloys and other crystals with few anions or none in our tests, it missed measured formation enthalpies by 0.05 eV per atom and volumes by 1.5% on average. Its competing phases and elements may have used any of our builds. Put on one zero, their energies agreed within 0.13 meV per atom in nine of ten, but about one magnetic run in fifty ended in another state."}, "notes": ["A learned potential took the relaxation's first steps, and DFT finished it. No distortion of lower symmetry was looked for, except any that an order of spins or orbitals brings, so the crystal may be unstable against one.", "The values with spin–orbit coupling rest on a further run, with no atom moved. All the others leave it out.", "The hull is built from a list of measured and predicted phases of these elements, in the same method. Most of those were relaxed by a learned potential and then loosely by DFT, which in a few left the potential's cell as it was.", "In our tests the cohesive energies of 22 transition metals missed by 0.4 eV per atom on average, and a compound carries its elements' errors in proportion.", "The states at the Fermi level are averaged over about 0.1 eV.", "A label such as Sr1 counts that element's sites, in the structure's order.", "The formation energy is relative to fcc Sr (ferromagnetic in r²SCAN, unlike the real metal; the moments lower that metal by about 8 meV per Sr atom), fcc Ag, fcc Au and N₂ molecules.", "Our list of phases has no other structure of this formula, so none was compared."], "values": {"formation_energy_eV_per_atom": -0.54, "energy_above_hull_meV_per_atom": 69, "cohesive_energy_eV_per_atom": 3.07, "band_gap_eV": 0.0, "states_at_fermi_level_per_eV_per_atom": 0.53, "unenhanced_sommerfeld_coefficient_mJ_per_K2_per_mol_of_atoms": 1.25, "density_g_per_cm3": 5.45, "volume_Å3_per_atom": 31.74, "magnetic_order": "none", "formation_energy_with_spin_orbit_eV_per_atom": -0.541, "band_gap_with_spin_orbit_eV": 0.0, "states_at_fermi_level_with_spin_orbit_per_eV_per_atom": 0.52, "dimensions_of_bonding": 3, "is_polar": false, "nearest_neighbours_Å": {"Sr–N": 2.58, "Sr–Ag": 3.15, "Sr–Au": 3.17}, "neighbours": {"Sr1": "1 N at 2.63 Å, 3 Au (1 at 3.17, 1 at 3.36 and 1 at 3.57 Å) and 1 Ag at 3.18 Å", "Sr2": "1 N at 2.70 Å, 1 Ag at 3.15 Å, 3 Au (2 at 3.35 and 1 at 3.97 Å) and 4 Sr at 3.72 to 3.80 Å", "Sr3": "1 N at 2.58 Å, 1 Ag at 3.16 Å and 2 Au at 3.19 and 3.21 Å", "Ag": "6 Sr (2 at 3.15, 2 at 3.16 and 2 at 3.18 Å) [octahedron, angles 84 to 96°]", "Au": "8 Sr at 3.17 to 3.97 Å", "N": "6 Sr (2 at 2.58, 2 at 2.63 and 2 at 2.70 Å) [NSr₆ octahedron]"}, "shortest_distances_of_other_pairs_Å": {"Sr–Sr": 3.68}, "lowest_mixture_of_other_formulas": [{"formula": "Sr3Au2", "space_group": "R-3", "share_of_atoms": 0.5, "formation_energy_eV_per_atom": -0.693, "structure_is_from": "the Materials Project"}, {"formula": "Sr2N", "space_group": "R-3m", "share_of_atoms": 0.3, "formation_energy_eV_per_atom": -0.683, "structure_is_from": "the Materials Project"}, {"formula": "SrAg", "space_group": "Pnma", "share_of_atoms": 0.2, "formation_energy_eV_per_atom": -0.289, "structure_is_from": "the Materials Project"}], "energy_above_that_mixture_meV_per_atom": 69}, "structure": {"cell": {"a": 7.393, "b": 8.086, "c": 12.578, "beta": 122.4}, "sites": [["Sr", "4e", 0.1508, 0.1619, 0.4431], ["Sr", "4e", 0.2837, 0.7109, 0.4323], ["Sr", "4e", 0.4114, 0.0425, 0.2733], ["Ag", "2a", 0, 0, 0], ["Au", "4e", 0.1942, 0.1042, 0.7371], ["N", "2d", 0.5, 0, 0.5]], "relaxed_in": "r²SCAN", "before_relaxation": {"source": "a calculated one from the Alexandria database", "space_group": "P2_1/c", "cell": {"a": 7.431, "b": 8.17, "c": 12.668, "beta": 122.37}, "sites": [["Sr", "4e", 0.1493, 0.1606, 0.4431], ["Sr", "4e", 0.2863, 0.7106, 0.4331], ["Sr", "4e", 0.4115, 0.0418, 0.2733], ["Ag", "2a", 0, 0, 0], ["Au", "4e", 0.1943, 0.1051, 0.739], ["N", "2d", 0.5, 0, 0.5]]}}, "notes_on_the_results": {"notes": ["No lower state came from starting with parallel spins."]}, "run_times": {"relaxation_and_ground_state": ["The learned potential PET-MAD, first guess at the structure, which DFT may not use (20 atoms): 9 s on 4 vCPUs (AMD EPYC).", "r²SCAN single point (20 atoms, 18 k-points, spin-polarised): 2.7 min on 4 vCPUs (Intel Xeon).", "r²SCAN single point, 4 runs (20 atoms): from 12 s (60 k-points, light settings) to 45 s (144 k-points) on 16 vCPUs (Intel Xeon), summing to 2.0 min.", "r²SCAN relaxation (20 atoms, 60 k-points, 4 steps): 28 s on 16 vCPUs (Intel Xeon).", "r²SCAN single point with band energies (20 atoms, 72 k-points, bands at 124 k-points): 84 s on 16 vCPUs (Intel Xeon).", "r²SCAN single point with density of states (20 atoms, 36 k-points, 288-point k-mesh for the density of states): 47 s on 16 vCPUs (Intel Xeon).", "r²SCAN+SOC single point with density of states (20 atoms, 36 k-points, 288-point k-mesh for the density of states): 69 s on 16 vCPUs (AMD EPYC).", "Together these used 1.7 vCPU-hours."]}}